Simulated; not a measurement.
{"formula": "CaSeO4", "space_group": "I4_1/a", "property": "infrared spectrum", "method": {"name": "r²SCAN, from the harmonic vibrations at Γ and the Born charges", "program": "dft", "known_error": "In our tests of r²SCAN on 200 measured infrared and Raman lines of 41 crystals, half of the frequencies were within 1.6% and nine in ten within 7%, soft ones worst, but no intensity was compared with a measurement."}, "notes": ["By symmetry, the optical modes are 3Ag + 5Bg + 5Eg, seen in Raman spectra alone; 4Au + 4Eu, seen in infrared spectra alone; and 3Bu, seen in neither.", "The lines are at their harmonic, transverse frequencies. Stability away from Γ wasn't calculated. Only some are described one by one, mostly the strongest. Intensities are areas, averaged over directions and for a mole of the formula as it's written. A relative one has the largest as 100, and is null where symmetry forbids the line. Brackets give the direction of the field that is absorbed. Only the main shares of the kinetic energy are given. A line with no motion named may still stretch bonds.", "The remaining notes are on the crystal's structure and ground state.", "The gap in r²SCAN is typically 20 to 30% too narrow, by our tests."], "structure": {"origin_choice": 2, "cell": {"a": 5.055, "c": 11.631}, "sites": [["Ca", "4a", 0, 0.25, 0.125], ["Se", "4b", 0, 0.25, 0.625], ["O", "16f", 0.1318, 0.0089, 0.7014]], "relaxed_in": "r²SCAN", "starting_structure": "a calculated one from the Materials Project"}, "values": {"infrared_active_lines": 8, "strongest_line_cm-1": 849, "its_intensity_km_per_mol": 1161, "total_intensity_km_per_mol": 3086, "highest_polar_longitudinal_frequency_cm-1": 930, "lines": [{"frequency_cm-1": 150, "symmetry": "Eg", "relative_intensity": null, "raman_active": true, "kinetic_energy": "Se 41%, O 31%, Ca 28%", "motion": "shifts SeO₄ groups"}, {"frequency_cm-1": 157, "symmetry": "Eu (⊥ c)", "relative_intensity": 23, "raman_active": false, "kinetic_energy": "O 73%, Ca 26%", "motion": "turns SeO₄ groups"}, {"frequency_cm-1": 181, "symmetry": "Au (∥ c)", "relative_intensity": 15, "raman_active": false, "kinetic_energy": "Ca 77%"}, {"frequency_cm-1": 234, "symmetry": "Eu (⊥ c)", "relative_intensity": 29, "raman_active": false, "kinetic_energy": "Ca 51%, O 40%"}, {"frequency_cm-1": 333, "symmetry": "Au (∥ c)", "relative_intensity": 14, "raman_active": false, "kinetic_energy": "O 83%, Se 17%", "motion": "bends SeO₄ groups"}, {"frequency_cm-1": 408, "symmetry": "Eu (⊥ c)", "relative_intensity": 28, "raman_active": false, "kinetic_energy": "O 74%, Se 25%", "motion": "bends SeO₄ groups"}, {"frequency_cm-1": 456, "symmetry": "Au (∥ c)", "relative_intensity": 13, "raman_active": false, "kinetic_energy": "O 92%", "motion": "bends SeO₄ groups"}, {"frequency_cm-1": 827, "symmetry": "Au (∥ c)", "relative_intensity": 45, "raman_active": false, "kinetic_energy": "O 82%, Se 18%", "motion": "stretches Se–O antisymmetrically"}, {"frequency_cm-1": 849, "symmetry": "Eu (⊥ c)", "relative_intensity": 100, "raman_active": false, "kinetic_energy": "O 78%, Se 22%", "motion": "stretches Se–O antisymmetrically"}, {"frequency_cm-1": 865, "symmetry": "Bg", "relative_intensity": null, "raman_active": true, "kinetic_energy": "O 78%, Se 22%", "motion": "stretches Se–O antisymmetrically"}], "all_absorbing_lines_cm-1": [157, 181, 234, 333, 408, 456, 827, 849], "their_relative_intensities": [23, 15, 29, 14, 28, 13, 45, 100]}, "ground_state": {"method": "r²SCAN", "program": "dft", "energy_above_hull_meV_per_atom": 0, "magnetic_order": "none"}, "notes_on_the_results": {"notes": ["The Born charges, as means over directions and each element's atoms, are 2.69 for Ca, 3.67 for Se and −1.59 for O."]}, "run_times": {"this_property": ["r²SCAN DFPT Γ-point phonons, permittivity and Born charges with their ground state (12 atoms, 75 k-points): 56 s on 16 vCPUs (AMD EPYC)."]}}